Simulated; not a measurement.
{"formula": "C7H5N4Tl", "space_group": "C2/c", "property": "effective masses", "method": {"name": "r²SCAN+rVV10 without spin–orbit coupling or phonons, as the bare bands' conductivity masses, averaged over each edge's carriers at 300 K", "program": "The DFT code and BoltzTraP2 26.3.1"}, "notes": ["The layers lie in the bc plane.", "A carrier's mass is the harmonic mean over directions.", "The distance to the next band is the least at one k-point, among the states within 0.1 eV of the edge.", "Spin–orbit coupling on its heavy atoms can change the masses markedly.", "Values are capped at 50 mₑ. A heavier mass is only rough, and the interpolation's noise can make it far too light.", "Coordinates of k are in the reciprocal axes of the conventional cell.", "The remaining notes are on the crystal's structure and ground state.", "The gap in r²SCAN+rVV10 is typically 20 to 30% too narrow, by our tests.", "With spin–orbit coupling a gap in r²SCAN+rVV10 is usually too narrow, so it needn't be nearer the real one than the gap without."], "caution": "Some of these results are doubtful; see the notes after them.", "structure": {"cell": {"a": 32.35, "b": 3.776, "c": 12.617, "beta": 98.43}, "sites": [["Tl", "8f", 0.0384, 0.0115, 0.3958], ["C", "8f", 0.0979, 0.3763, 0.1455], ["C", "8f", 0.1382, 0.237, 0.1272], ["C", "8f", 0.1506, 0.2478, 0.0257], ["C", "8f", 0.1652, 0.0957, 0.2134], ["C", "8f", 0.1898, 0.1208, 0.0116], ["C", "8f", 0.2041, -0.0327, 0.1986], ["C", "8f", 0.2165, -0.0197, 0.0977], ["N", "8f", 0.0356, 0.4256, 0.6194], ["N", "8f", 0.0487, 0.4285, 0.723], ["N", "8f", 0.0661, 0.4531, 0.0681], ["N", "8f", 0.0877, 0.4487, 0.2424], ["H", "8f", 0.1303, 0.3645, 0.9586], ["H", "8f", 0.155, 0.0865, 0.2914], ["H", "8f", 0.1996, 0.1347, 0.9332], ["H", "8f", 0.2248, 0.1444, 0.7654], ["H", "8f", 0.247, 0.1198, 0.5863]], "relaxed_in": "r²SCAN+rVV10", "starting_structure": "a measured one from the Crystallography Open Database"}, "values": {"electron_mass_mₑ": 4.5, "electron_masses_by_direction_mₑ": {"along b": 2.1, "along c": 5.7, "normal to the bc plane": "over 50"}, "electron_mass_within_layers_mₑ": 3.0, "electron_density_of_states_mass_mₑ": 4.2, "effective_density_of_conduction_states_at_300_K_per_cm3": 2.1e+20, "conduction_bottom_at": "zone-boundary point k = (0.5, 0.5, 0)", "distance_to_the_next_conduction_band_eV": 0.0, "hole_mass_mₑ": 2.2, "hole_masses_by_direction_mₑ": {"along c": 0.89, "along b": 4.9, "normal to the bc plane": "over 50"}, "hole_mass_within_layers_mₑ": 1.5, "hole_density_of_states_mass_mₑ": 4.2, "effective_density_of_valence_states_at_300_K_per_cm3": 2.2e+20, "valence_top_at": "near k = (0.75, 0, 0.08)", "distance_to_the_next_valence_band_eV": 0.0}, "ground_state": {"method": "r²SCAN+rVV10", "program": "dft", "energy_above_hull_meV_per_atom": 243, "magnetic_order": "none"}, "notes_on_the_results": {"notes": ["Electrons, whose edge lies at the zone-boundary point k = (0.5, 0.5, 0): 2.07 mₑ along b, 5.74 along c and 240 normal to the bc plane, with a harmonic mean of 4.53. Within the layers the mass runs from 2.07 mₑ along b to 5.74 along c, with a harmonic mean of 3.04. Their density-of-states mass, with all bands and valleys, is 4.15 mₑ. At the edge's own wavevector, the next band lies 0.16 eV higher. Among the states within 0.1 eV of the edge, that vertical distance falls to zero.", "Holes, whose edge lies at a point near k = (0.75, 0, 0.08): 0.89 mₑ along c, 4.88 along b and 220 normal to the bc plane, with a harmonic mean of 2.24. Within the layers the mass runs from 0.89 mₑ along c to 4.88 along b, with a harmonic mean of 1.50. Their density-of-states mass, with all bands and valleys, is 4.20 mₑ. At the edge's own wavevector, the next band lies 0.06 eV lower. Among the states within 0.1 eV of the edge, that vertical distance falls to zero.", "HSE06 puts the valence top at zone-boundary point k = (0.5, 0.5, 0), so the holes' masses may differ from these.", "The remaining notes are on the crystal's structure and ground state.", "The ground state's band edges weren't searched for again with spin–orbit coupling, so its gap with that may be too wide."], "on_the_method": {"known_error": "We have no test on bands as narrow as its electrons', whose masses depend strongly on the functional, and whose real carriers often hop as small polarons."}}, "run_times": {"this_property": ["r²SCAN+rVV10 single point with band energies, 7 runs (68 atoms, 20 k-points): from 14 s (bands at 1 k-point) to 2.5 min (bands at 320 k-points) on 16 vCPUs (AMD EPYC), summing to 8.8 min.", "BoltzTraP2, band interpolation and Boltzmann transport (68 atoms, 15 bands, 579 irreducible k-points): 31 s on 4 vCPUs (AMD EPYC).", "Together these used 2.4 vCPU-hours."]}}